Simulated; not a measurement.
{"formula": "YIr2Si", "space_group": "I4_1/amd", "property": "relaxed structure and formation energy", "method": {"name": "r²SCAN", "program": "our DFT code", "known_error": "On alloys and other crystals with few anions or none in our tests, it missed measured formation enthalpies by 0.05 eV per atom and volumes by 1.5% on average. Its competing phases and elements may have used any of our builds. Put on one zero, their energies agreed within 0.13 meV per atom in nine of ten, but about one magnetic run in fifty ended in another state."}, "notes": ["A learned potential took the relaxation's first steps, and DFT finished it. No distortion of lower symmetry was looked for, except any that an order of spins or orbitals brings, so the crystal may be unstable against one.", "The values with spin–orbit coupling rest on a further run, with no atom moved. All the others leave it out. In our tests on six compounds, our DFT code and VASP differed by 0.01 eV per atom on average in the coupling's effect on the formation energy.", "The hull is built from a list of measured and predicted phases of these elements, in the same method. Most of those were relaxed by a learned potential and then loosely by DFT, which in a few left the potential's cell as it was.", "In our tests the cohesive energies of 22 transition metals missed by 0.4 eV per atom on average, and a compound carries its elements' errors in proportion.", "The states at the Fermi level are averaged over about 0.1 eV.", "A label such as Ir1 counts that element's sites, in the structure's order.", "The formation energy is relative to hcp Y (ferromagnetic in r²SCAN, unlike the real metal; the moments lower that metal by about 40 meV per Y atom), fcc Ir and diamond Si."], "caution": "Some of these results are doubtful; see the notes after them.", "values": {"formation_energy_eV_per_atom": -1.115, "energy_above_hull_meV_per_atom": 0, "cohesive_energy_eV_per_atom": 6.87, "band_gap_eV": 0.0, "states_at_fermi_level_per_eV_per_atom": 0.33, "unenhanced_sommerfeld_coefficient_mJ_per_K2_per_mol_of_atoms": 0.78, "density_g_per_cm3": 11.69, "volume_Å3_per_atom": 17.81, "magnetic_order": "none", "formation_energy_with_spin_orbit_eV_per_atom": -1.096, "band_gap_with_spin_orbit_eV": 0.0, "states_at_fermi_level_with_spin_orbit_per_eV_per_atom": 0.37, "dimensions_of_bonding": 3, "is_polar": false, "nearest_neighbours_Å": {"Ir–Si": 2.32, "Y–Ir": 3.04}, "neighbours": {"Y": "10 Ir (4 at 3.04, 2 at 3.19 and 4 at 3.29 Å) and 4 Si at 3.16 Å", "Ir1": "4 Si at 2.40 Å, 4 Ir at 2.87 Å and 4 Y at 3.29 Å", "Ir2": "4 Si at 2.40 Å, 4 Ir at 2.87 Å and 4 Y at 3.29 Å", "Ir3": "1 Si at 2.32 Å, 2 Ir at 2.49 Å and 6 Y (4 at 3.04 and 2 at 3.19 Å)", "Si": "5 Ir (1 at 2.32 and 4 at 2.40 Å) and 4 Y at 3.16 Å"}, "shortest_distances_of_other_pairs_Å": {"Si–Si": 3.84}, "lowest_mixture_of_other_formulas": [{"formula": "YIr2Si2", "space_group": "I4/mmm", "share_of_atoms": 0.625, "formation_energy_eV_per_atom": -1.175, "structure_is_from": "the Materials Project"}, {"formula": "YIr2", "space_group": "Fd-3m", "share_of_atoms": 0.375, "formation_energy_eV_per_atom": -0.872, "structure_is_from": "the Materials Project"}], "energy_above_that_mixture_meV_per_atom": -53}, "structure": {"origin_choice": 2, "cell": {"a": 4.059, "c": 34.585}, "sites": [["Y", "8e", 0, 0.25, 0.0502], ["Ir", "4a", 0, 0.75, 0.125], ["Ir", "4b", 0, 0.25, 0.375], ["Ir", "8e", 0, 0.25, 0.2291], ["Si", "8e", 0, 0.25, 0.1619]], "relaxed_in": "r²SCAN", "before_relaxation": {"source": "a guess, made by putting other elements into another crystal's structure, and relaxing or resizing it with learned potentials", "space_group": "I4_1/amd", "origin_choice": 2, "cell": {"a": 4.062, "c": 34.549}, "sites": [["Y", "8e", 0, 0.25, 0.0501], ["Ir", "4a", 0, 0.75, 0.125], ["Ir", "4b", 0, 0.25, 0.375], ["Ir", "8e", 0, 0.25, 0.2299], ["Si", "8e", 0, 0.25, 0.1622]]}}, "notes_on_the_results": {"notes": ["Learned potentials relaxed some other structures of this formula and put them higher, and DFT didn't calculate them, so one may still be lower. The nearest is in space group P6_3/mmc, and is estimated to lie about 50 meV per atom higher.", "The relaxed crystal is itself among the listed phases, one built by analogy with a form of CeIr₂Si.", "No lower state came from starting with parallel or opposed spins."]}, "run_times": {"relaxation_and_ground_state": ["The learned potential PET-MAD, first guess at the structure, which DFT may not use (16 atoms): 16 s on 4 vCPUs (Intel Xeon).", "Our DFT code, r²SCAN single point, 9 runs (16 atoms): from 12 s (121 k-points, light settings) to 38 s (121 k-points, spin-polarised, light settings) on 4 vCPUs (AMD EPYC), summing to 3.5 min.", "Our DFT code, r²SCAN single point, 4 runs (spin-polarised, light settings): from 11 s (16 atoms, 121 k-points) to 57 s (32 atoms, 100 k-points) on 16 vCPUs (AMD EPYC), summing to 2.5 min.", "Our DFT code, r²SCAN relaxation (16 atoms, 243 k-points, 6 steps): 12 s on 16 vCPUs (AMD EPYC).", "Our DFT code, r²SCAN single point with band energies (16 atoms, 200 k-points, bands at 103 k-points): 16 s on 16 vCPUs (AMD EPYC).", "Our DFT code, r²SCAN single point with density of states (16 atoms, 81 k-points, 648-point k-mesh for the density of states): 11 s on 16 vCPUs (AMD EPYC).", "Our DFT code, r²SCAN+SOC single point with density of states (16 atoms, 81 k-points, 648-point k-mesh for the density of states): 28 s on 16 vCPUs (AMD EPYC).", "Together these used 73 vCPU-minutes."]}}